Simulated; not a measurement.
{"formula": "Gd4SiS3", "space_group": "I4/mmm", "property": "magnetic ground state among collinear orders", "method": {"name": "r²SCAN", "program": "dft", "known_error": "On compounds whose moments are Gd's in our tests, it told rightly whether a magnet has a net moment or is an antiferromagnet in 74 of 88, and gave a net moment to 14 of the 68 antiferromagnets. Its competing phases and elements may have used any of our builds. Put on one zero, their energies agreed within 0.13 meV per atom in nine of ten, but about one magnetic run in fifty ended in another state."}, "notes": ["The moments are spins alone, and a site's is that within a sphere whose radius is about 0.4 of its atom's shortest bond.", "A label such as Gd1 counts that element's sites, in the structure's order.", "r²SCAN can choose the wrong magnetic order in a metal."], "caution": "Some of these results are doubtful; see the notes after them.", "values": {"magnetic_order": "antiferromagnetic", "kind_of_order_is_decided_in_this_method": true, "net_moment_μB_per_formula_unit": 0.0, "site_moments_μB": {"Gd1": [7.03, -7.03], "Gd2": [7.04, -7.04]}, "list_of_orders": [{"order": "the ground state's order (spins opposed in half of the Gd1–Gd2 pairs at 4.00 Å, half of the Gd1–Gd1 pairs at 4.01 Å, half of the Gd2–Gd2 pairs at 4.01 Å, all at 5.64 Å, all of the bridged Gd1–Gd1 pairs at 5.68 Å, all of the Gd2–Gd2 pairs at 5.68 Å and all of the Gd1–Gd1 pairs at 5.69 Å)", "energy_meV_per_magnetic_atom": -22}, {"order": "spins opposed in half of the Gd1–Gd2 pairs at 4.00 Å, half of the Gd1–Gd1 pairs at 4.01 Å, half of the Gd2–Gd2 pairs at 4.01 Å, all at 5.64 Å, all of the bridged Gd1–Gd1 pairs at 5.68 Å, all of the Gd2–Gd2 pairs at 5.68 Å and none of the Gd1–Gd1 pairs at 5.69 Å", "energy_meV_per_magnetic_atom": -22}, {"order": "spins opposed in half of the Gd1–Gd2 pairs at 4.00 Å, half of the Gd1–Gd1 pairs at 4.01 Å, half of the Gd2–Gd2 pairs at 4.01 Å, none at 5.64 Å, all of the bridged Gd1–Gd1 pairs at 5.68 Å, all of the Gd2–Gd2 pairs at 5.68 Å and all of the Gd1–Gd1 pairs at 5.69 Å", "energy_meV_per_magnetic_atom": -22}, {"order": "parallel spins", "energy_meV_per_magnetic_atom": 0}]}, "structure": {"cell": {"a": 5.673, "c": 11.387}, "sites": [["Gd", "4c", 0, 0.5, 0], ["Gd", "4e", 0, 0, 0.2484], ["Si", "2a", 0, 0, 0], ["S", "2b", 0, 0, 0.5], ["S", "4d", 0, 0.5, 0.25]], "relaxed_in": "r²SCAN", "starting_structure": "a calculated one, made by putting other elements into a structure from the Materials Project or the Crystallography Open Database and relaxing it with the learned potential PET-OMat"}, "ground_state": {"method": "r²SCAN", "program": "dft", "energy_above_hull_meV_per_atom": 0}, "notes_on_the_results": {"notes": ["By their coarse meshes of k-points, the list's energies can be several meV off.", "Spins are opposed in half of the Gd1–Gd2 pairs at 4.01 Å and in half of the Gd1–Gd1 pairs at 4.01 Å. The pairs that S bridges at over 140° are Gd–S–Gd at 5.67 to 5.73 Å (179 to 180°), all opposed.", "This is the lowest state found from 13 collinear starts. The list's distances and energies, per Gd, are from rougher runs with fewer k-points, on the structure relaxed from parallel spins. With the two compared states relaxed and with the full k-points, this state lies 25 meV per Gd below parallel spins. The list leaves out further states, from −21 up.", "In its magnetic order, a distortion strains the crystal by up to 0.4%, which is averaged out in the structure that is given."]}}